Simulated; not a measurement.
{"material": "ZnO/Mg₀.₁₂₅Zn₀.₈₇₅O on Mg₀.₁₈₇₅Zn₀.₈₁₂₅O(0001)", "family": "junctions of wurtzite nitrides and oxides", "design": {"substrate": "Mg0.1875Zn0.8125O", "face": "0001", "first": "ZnO", "second": "Mg0.125Zn0.875O"}, "junction": "ZnO/Mg₀.₁₂₅Zn₀.₈₇₅O on Mg₀.₁₈₇₅Zn₀.₈₁₂₅O(0001)", "substrate": "Mg0.1875Zn0.8125O", "face": "0001", "method": "VASP. Each layer is strained to the substrate's lattice and relaxed in r²SCAN+rVV10. Its band edges are HSE06's, plus the shift that spin–orbit coupling gives the valence edge in r²SCAN. A superlattice of the two, relaxed in r²SCAN, lines them up. An alloy's conduction edge is the centre of its lowest unfolded valley.", "check_against_measurements": {"summary": "Against ten measured wurtzite junctions, all with GaN or ZnO as one side, changes in the barrier for holes were worse than predicting none. That comes from ScAlN on GaN, which missed a second-hand value (Jin et al., 2020, as quoted by Lonergan et al., 2026) by 0.79 eV. Our DFT code gives the same barrier within 0.01, and the cause is unchecked. Scandium was left out of these rules after that was seen. The other nine missed by 0.07 on average, where their measured barriers average only 0.11 and none is over 0.25, so they miss the bar too. Of four barriers for electrons, two came out at about half the measured value, and one at over twice it. Larger barriers are unchecked, and the gaps weren't scored.", "properties": {"barrier for electrons": {"bar": "missed, with only four measured junctions against the six needed, which were 0.18 eV off on barriers that average 0.33", "least_change_taken_as_resolved": "0.35 eV"}, "barrier for holes": {"bar": "missed, with an error in a change of 0.25 eV, or 0.09 without one junction with scandium, where predicting no change has 0.17 and the bar is half of that", "least_change_taken_as_resolved": "0.35 eV"}}, "failed": {"barrier for holes, counting one junction with scandium, which was then left out of the family": "an error in a change of 0.25 eV, against a bar of 0.09 and 0.17 for predicting no change"}}, "limits": "The atoms are at rest and the interfaces abrupt. Each layer is taken as coherent and uniform, whether or not it could be grown so. This method's gaps are mostly too small, by up to about 0.3 eV in cubic III–V compounds, 0.5 in cubic II–VI ones and 0.9 in ZnO, so it can close a narrow gap that is really open. On this polar face the layers' polarisation gives them fields. The barriers are the steps at the interfaces, without those. An alloy's small cell can split its top valence bands without any strain, which lifts its valence edge. The small cell also mixes the valleys, so the conduction edge can lie 0.3 eV above the cell's lowest level, and is then uncertain by about 0.1. The line-up is the mean over two cuts of the alloy's cell, of which the first is shown.", "definition": "A barrier is the step in energy that a carrier meets in passing from the first layer into the second, as the mean of the superlattice's two interfaces. For electrons it is the second layer's conduction edge less the first's, and for holes the first layer's valence edge less the second's.", "barriers_eV": {"HSE06": {"electrons": 0.169, "holes": 0.101}, "HSE06 with spin–orbit coupling": {"electrons": 0.169, "holes": 0.103}}, "alignment_as_calculated": "of type I, with both carriers in the first layer, though its smaller barrier is near enough to zero for the method's error to change the type", "fields_along_0001_in_the_superlattices_layers_MV_per_cm": [-0.4, 0.4], "first_layer": {"material": "ZnO", "cell": "four atoms", "unstrained_a_by_Vegards_law_A": 3.228, "mean_strain_in_plane_percent": 0.03, "strain_along_growth_axis_percent": -0.05, "mean_tensile_stress_in_plane_GPa": -0.0, "mean_bond_lengths_A": {"Zn–O": 1.97}, "band_gap_eV": {"HSE06": 2.492, "HSE06 with spin–orbit coupling": 2.472}, "HSE06_valleys_above_conduction_edge_eV": {"Γ": [0.0], "U": [4.82, 4.82, 4.82], "M": [5.34, 5.34, 5.34], "K": [6.87]}, "r2SCAN_splitting_of_top_two_valence_bands_eV": 0.036, "structure_before_relaxing": {"cell_A": [[3.229, 0.0, 0.0], [-1.614, 2.796, 0.0], [0.0, 0.0, 5.213]], "symbols": ["Zn", "O", "Zn", "O"], "positions_A": [[0.0, 1.864, 1.303], [0.0, 1.864, 3.258], [1.614, 0.932, 3.91], [1.614, 0.932, 0.652]]}, "structure_after_relaxing": {"cell_A": [[3.229, 0.0, 0.0], [-1.614, 2.796, 0.0], [0.0, 0.0, 5.211]], "symbols": ["Zn", "O", "Zn", "O"], "positions_A": [[0.0, 1.864, 1.292], [-0.0, 1.864, 3.268], [1.614, 0.932, 3.898], [1.615, 0.932, 0.662]]}}, "second_layer": {"material": "Mg0.125Zn0.875O", "cell": "one special quasirandom structure of 32 atoms", "unstrained_a_by_Vegards_law_A": 3.229, "mean_strain_in_plane_percent": 0.0, "strain_along_growth_axis_percent": -0.19, "mean_tensile_stress_in_plane_GPa": -0.3, "mean_bond_lengths_A": {"Mg–O": 1.958, "Zn–O": 1.97}, "band_gap_eV": {"HSE06": 2.761, "HSE06 with spin–orbit coupling": 2.743}, "HSE06_valleys_above_conduction_edge_eV": {"Γ": [0.0], "U": [4.67, 4.68, 4.67], "M": [5.25, 5.26, 5.25], "K": [6.54]}, "r2SCAN_splitting_of_top_two_valence_bands_by_strain_and_the_cells_low_symmetry_eV": 0.035, "structure_before_relaxing": {"cell_A": [[6.458, 0.0, 0.0], [-3.229, 5.593, 0.0], [0.0, 0.0, 10.424]], "symbols": ["Mg", "O", "Zn", "O", "Zn", "O", "Zn", "O", "Zn", "O", "Mg", "O", "Zn", "O", "Zn", "O", "Zn", "O", "Zn", "O", "Zn", "O", "Zn", "O", "Zn", "O", "Zn", "O", "Zn", "O", "Zn", "O"], "positions_A": [[0.0, 1.864, 1.303], [0.0, 1.864, 3.258], [1.614, 0.932, 3.909], [1.614, 0.932, 0.652], [0.0, 1.864, 6.515], [0.0, 1.864, 8.47], [1.614, 0.932, 9.121], [1.614, 0.932, 5.864], [-1.614, 4.661, 1.303], [-1.614, 4.661, 3.258], [0.0, 3.729, 3.909], [0.0, 3.729, 0.652], [-1.614, 4.661, 6.515], [-1.614, 4.661, 8.47], [0.0, 3.729, 9.121], [0.0, 3.729, 5.864], [3.229, 1.864, 1.303], [3.229, 1.864, 3.258], [4.844, 0.932, 3.909], [4.844, 0.932, 0.652], [3.229, 1.864, 6.515], [3.229, 1.864, 8.47], [4.844, 0.932, 9.121], [4.844, 0.932, 5.864], [1.614, 4.661, 1.303], [1.614, 4.661, 3.258], [3.229, 3.729, 3.909], [3.229, 3.729, 0.652], [1.614, 4.661, 6.515], [1.614, 4.661, 8.47], [3.229, 3.729, 9.121], [3.229, 3.729, 5.864]]}, "structure_after_relaxing": {"cell_A": [[6.458, 0.0, 0.0], [-3.229, 5.593, 0.0], [0.0, 0.0, 10.404]], "symbols": ["Mg", "O", "Zn", "O", "Zn", "O", "Zn", "O", "Zn", "O", "Mg", "O", "Zn", "O", "Zn", "O", "Zn", "O", "Zn", "O", "Zn", "O", "Zn", "O", "Zn", "O", "Zn", "O", "Zn", "O", "Zn", "O"], "positions_A": [[-0.0, 1.861, 1.274], [-0.0, 1.883, 3.239], [1.597, 0.937, 3.888], [1.608, 0.936, 0.663], [0.0, 1.875, 6.506], [0.0, 1.863, 8.482], [1.621, 0.922, 9.092], [1.609, 0.933, 5.867], [-1.614, 4.669, 1.289], [-1.607, 4.663, 3.267], [-0.0, 3.73, 3.882], [-0.0, 3.723, 0.676], [-1.611, 4.657, 6.49], [-1.616, 4.653, 8.465], [-0.0, 3.734, 9.103], [0.0, 3.728, 5.847], [3.229, 1.851, 1.29], [3.229, 1.864, 3.27], [4.861, 0.937, 3.888], [4.85, 0.936, 0.663], [3.229, 1.862, 6.483], [3.229, 1.858, 8.46], [4.837, 0.922, 9.092], [4.849, 0.933, 5.867], [1.614, 4.669, 1.288], [1.607, 4.663, 3.267], [3.229, 3.74, 3.881], [3.229, 3.724, 0.667], [1.611, 4.657, 6.49], [1.615, 4.653, 8.465], [3.229, 3.719, 9.094], [3.229, 3.728, 5.862]]}}, "superlattice_before_relaxing": {"cell_A": [[6.458, 0.0, 0.0], [-3.229, 5.593, 0.0], [0.0, 0.0, 31.239]], "symbols": ["Zn", "O", "Zn", "O", "Zn", "O", "Zn", "O", "Zn", "O", "Zn", "O", "Zn", "O", "Zn", "O", "Zn", "O", "Zn", "O", "Zn", "O", "Zn", "O", "Zn", "O", "Zn", "O", "Zn", "O", "Zn", "O", "Zn", "O", "Zn", "O", "Zn", "O", "Zn", "O", "Zn", "O", "Zn", "O", "Zn", "O", "Zn", "O", "Mg", "O", "Zn", "O", "Zn", "O", "Zn", "O", "Zn", "O", "Mg", "O", "Zn", "O", "Zn", "O", "Zn", "O", "Zn", "O", "Zn", "O", "Zn", "O", "Zn", "O", "Zn", "O", "Zn", "O", "Zn", "O", "Mg", "O", "Zn", "O", "Zn", "O", "Mg", "O", "Zn", "O", "Zn", "O", "Zn", "O", "Zn", "O"], "positions_A": [[0.0, 1.864, 1.292], [-0.0, 1.864, 3.268], [1.614, 0.932, 3.898], [1.615, 0.932, 0.662], [0.0, 1.864, 6.503], [-0.0, 1.864, 8.479], [1.614, 0.932, 9.109], [1.615, 0.932, 5.873], [0.0, 1.864, 11.715], [-0.0, 1.864, 13.69], [1.614, 0.932, 14.32], [1.615, 0.932, 11.085], [-1.614, 4.661, 1.292], [-1.615, 4.661, 3.268], [-0.0, 3.729, 3.898], [0.0, 3.729, 0.662], [-1.614, 4.661, 6.503], [-1.615, 4.661, 8.479], [-0.0, 3.729, 9.109], [0.0, 3.729, 5.873], [-1.614, 4.661, 11.715], [-1.615, 4.661, 13.69], [-0.0, 3.729, 14.32], [0.0, 3.729, 11.085], [3.229, 1.864, 1.292], [3.229, 1.864, 3.268], [4.843, 0.932, 3.898], [4.844, 0.932, 0.662], [3.229, 1.864, 6.503], [3.229, 1.864, 8.479], [4.843, 0.932, 9.109], [4.844, 0.932, 5.873], [3.229, 1.864, 11.715], [3.229, 1.864, 13.69], [4.843, 0.932, 14.32], [4.844, 0.932, 11.085], [1.615, 4.661, 1.292], [1.614, 4.661, 3.268], [3.229, 3.729, 3.898], [3.229, 3.729, 0.662], [1.615, 4.661, 6.503], [1.614, 4.661, 8.479], [3.229, 3.729, 9.109], [3.229, 3.729, 5.873], [1.615, 4.661, 11.715], [1.614, 4.661, 13.69], [3.229, 3.729, 14.32], [3.229, 3.729, 11.085], [-0.0, 1.861, 16.908], [-0.0, 1.883, 18.872], [1.597, 0.937, 19.521], [1.608, 0.936, 16.296], [0.0, 1.875, 22.139], [0.0, 1.863, 24.116], [1.621, 0.922, 24.726], [1.609, 0.933, 21.5], [-1.614, 4.669, 16.922], [-1.607, 4.663, 18.901], [-0.0, 3.73, 19.516], [-0.0, 3.723, 16.31], [-1.611, 4.657, 22.124], [-1.616, 4.653, 24.099], [-0.0, 3.734, 24.737], [0.0, 3.728, 21.481], [3.229, 1.851, 16.924], [3.229, 1.864, 18.903], [4.861, 0.937, 19.521], [4.85, 0.936, 16.296], [3.229, 1.862, 22.117], [3.229, 1.858, 24.094], [4.837, 0.922, 24.726], [4.849, 0.933, 21.5], [1.614, 4.669, 16.922], [1.607, 4.663, 18.901], [3.229, 3.74, 19.515], [3.229, 3.724, 16.3], [1.611, 4.657, 22.124], [1.615, 4.653, 24.099], [3.229, 3.719, 24.728], [3.229, 3.728, 21.496], [-0.0, 1.861, 27.311], [-0.0, 1.883, 29.276], [1.597, 0.937, 29.925], [1.608, 0.936, 26.7], [-1.614, 4.669, 27.326], [-1.607, 4.663, 29.305], [-0.0, 3.73, 29.919], [-0.0, 3.723, 26.714], [3.229, 1.851, 27.328], [3.229, 1.864, 29.307], [4.861, 0.937, 29.925], [4.85, 0.936, 26.7], [1.614, 4.669, 27.326], [1.607, 4.663, 29.305], [3.229, 3.74, 29.919], [3.229, 3.724, 26.704]]}, "superlattice_after_relaxing": {"cell_A": [[6.458, 0.0, 0.0], [-3.229, 5.593, 0.0], [0.0, 0.0, 31.239]], "symbols": ["Zn", "O", "Zn", "O", "Zn", "O", "Zn", "O", "Zn", "O", "Zn", "O", "Zn", "O", "Zn", "O", "Zn", "O", "Zn", "O", "Zn", "O", "Zn", "O", "Zn", "O", "Zn", "O", "Zn", "O", "Zn", "O", "Zn", "O", "Zn", "O", "Zn", "O", "Zn", "O", "Zn", "O", "Zn", "O", "Zn", "O", "Zn", "O", "Mg", "O", "Zn", "O", "Zn", "O", "Zn", "O", "Zn", "O", "Mg", "O", "Zn", "O", "Zn", "O", "Zn", "O", "Zn", "O", "Zn", "O", "Zn", "O", "Zn", "O", "Zn", "O", "Zn", "O", "Zn", "O", "Mg", "O", "Zn", "O", "Zn", "O", "Mg", "O", "Zn", "O", "Zn", "O", "Zn", "O", "Zn", "O"], "positions_A": [[-0.0, 1.875, 1.293], [-0.0, 1.866, 3.268], [1.615, 0.933, 3.893], [1.612, 0.935, 0.661], [0.0, 1.863, 6.499], [-0.0, 1.862, 8.477], [1.614, 0.93, 9.107], [1.615, 0.931, 5.87], [0.0, 1.863, 11.722], [-0.0, 1.866, 13.704], [1.621, 0.929, 14.322], [1.613, 0.931, 11.086], [-1.61, 4.661, 1.289], [-1.614, 4.661, 3.265], [-0.0, 3.73, 3.895], [-0.0, 3.731, 0.643], [-1.615, 4.66, 6.499], [-1.614, 4.659, 8.477], [-0.0, 3.726, 9.107], [-0.0, 3.728, 5.871], [-1.614, 4.658, 11.714], [-1.614, 4.658, 13.692], [-0.0, 3.735, 14.332], [0.0, 3.725, 11.085], [3.229, 1.867, 1.285], [3.229, 1.865, 3.262], [4.843, 0.933, 3.893], [4.846, 0.935, 0.661], [3.229, 1.863, 6.5], [3.229, 1.862, 8.478], [4.844, 0.93, 9.107], [4.843, 0.931, 5.87], [3.229, 1.863, 11.711], [3.229, 1.865, 13.688], [4.837, 0.929, 14.322], [4.845, 0.931, 11.086], [1.61, 4.661, 1.289], [1.614, 4.661, 3.265], [3.229, 3.729, 3.892], [3.229, 3.733, 0.66], [1.615, 4.66, 6.499], [1.614, 4.659, 8.477], [3.229, 3.727, 9.105], [3.229, 3.727, 5.87], [1.614, 4.658, 11.714], [1.614, 4.658, 13.692], [3.229, 3.727, 14.324], [3.229, 3.727, 11.083], [0.0, 1.863, 16.916], [0.0, 1.893, 18.875], [1.596, 0.943, 19.52], [1.604, 0.942, 16.298], [0.0, 1.875, 22.144], [0.0, 1.86, 24.121], [1.621, 0.918, 24.729], [1.607, 0.933, 21.5], [-1.611, 4.672, 16.922], [-1.602, 4.666, 18.902], [0.0, 3.736, 19.522], [-0.0, 3.719, 16.311], [-1.611, 4.657, 22.124], [-1.614, 4.649, 24.1], [-0.0, 3.73, 24.745], [0.0, 3.728, 21.481], [3.229, 1.855, 16.922], [3.229, 1.869, 18.902], [4.862, 0.943, 19.52], [4.854, 0.942, 16.298], [3.229, 1.862, 22.115], [3.229, 1.853, 24.093], [4.837, 0.918, 24.729], [4.851, 0.933, 21.5], [1.611, 4.672, 16.922], [1.602, 4.666, 18.902], [3.229, 3.746, 19.511], [3.229, 3.729, 16.301], [1.611, 4.657, 22.124], [1.614, 4.649, 24.1], [3.229, 3.714, 24.728], [3.229, 3.729, 21.493], [0.0, 1.854, 27.321], [-0.0, 1.888, 29.28], [1.598, 0.939, 29.923], [1.604, 0.933, 26.704], [-1.613, 4.664, 27.328], [-1.603, 4.661, 29.307], [-0.0, 3.733, 29.924], [-0.0, 3.712, 26.722], [3.229, 1.848, 27.326], [3.229, 1.867, 29.304], [4.86, 0.938, 29.923], [4.854, 0.933, 26.704], [1.613, 4.664, 27.328], [1.603, 4.661, 29.307], [3.229, 3.742, 29.919], [3.229, 3.722, 26.704]]}, "run_times": ["r²SCAN+rVV10 relaxation of a strained layer in VASP, 2 runs (4 to 32 atoms): 158 to 3,240 s each on 16 vCPUs (AMD EPYC).", "r²SCAN and HSE06 levels of a strained layer in VASP, 2 runs (4 to 32 atoms): 480 to 3,800 s each on 16 vCPUs (AMD EPYC).", "r²SCAN levels of a strained layer, without and with spin–orbit coupling, in VASP, 2 runs (4 to 32 atoms): 46 to 1,173 s each on 16 vCPUs (AMD EPYC).", "r²SCAN relaxation of the superlattice in VASP, 2 runs (96 atoms): 1,425 to 2,663 s each on 60 vCPUs (AMD EPYC, Intel Xeon)."]}